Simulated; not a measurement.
{"material": "amorphous SiO₂/largely crystalline HfO₂ with an oxide layer of 75% Sn and 25% Na", "family": "dipole layers between amorphous silica and largely crystalline hafnia", "design": {"dopant": "Na", "codopant": "Sn", "share": 75}, "added_cations_1e14_per_cm2": {"Na": 1.81, "Sn": 5.44}, "method": "Learned potentials made this structure. NEP89 quenched the two films, and PET-MAD relaxed them, and then, with every mass set to 25 u, melted the middle of the stack at 5000 K, held it at 3200 K for 4.5 ps, cooled it to 1400 K in 9 ps and then to 100 K, and relaxed it. r²SCAN at 500 eV (PAW, Γ point, dipole correction) then relaxed it for up to 12 steps, towards 0.12 eV/Å. Atoms tagged 0 stayed where the potentials put them, and those tagged 2 moved as one body. The undoped stacks' and crystalline oxides' values were calculated beforehand in the DFT code, with the same PAW files. A threshold shift is the vacuum step of a blank, which is the same stack with a layer of HfO₂, less this stack's.", "check_against_measurements": "This method missed its check: for six elements, differences between mean shifts were 0.32 V off, where 0.25 was allowed and predicting no change gives 0.44. That supports a large change's direction, and not its size. The other quantities are unchecked. No measured shift was compared for Na. No measured shift was compared for Sn.", "limits": "There is no silicon channel, gate metal or fixed charge, and the layer was put at the interface by hand. The potentials have no explicit long-range electrostatics. PET-MAD's energies favour large dipoles more than r²SCAN's do, so it probably exaggerates differences between layers. The slab's free faces can set its gap. The melt's height is fixed by an assumed volume for each oxide, which the added thickness mostly repeats.", "note": "This is one small glass. Its step scatters from glass to glass by 0.6 to 1.2 V, depending on the layer, so only the mean of many is a prediction. A state's shares are as the DFT code divides it among the atoms, and another division would give other shares.", "zero_of_the_shifts": "The blank only adds HfO₂ to HfO₂, which should shift nothing, yet its vacuum step lies 0.26 ± 0.05 V from that of the stack with no layer, for an unknown cause. So the zero of these shifts is unsure by about that much, and those from the blank were mostly more negative than the measured ones.", "threshold_shift_of_all_cells_V": {"mean": -0.454, "standard_error": 0.077, "cells": 123, "mean_from_the_stack_with_no_layer": -0.196}, "r2SCAN": {"vacuum_step_hafnia_less_silica_eV": -1.495, "slab_gap_eV": 3.037, "highest_filled_state_shares": {"O": 0.96, "Si": 0.02, "Hf": 0.01, "Sn": 0.01, "Na": 0.0}, "lowest_empty_state_shares": {"O": 0.59, "Si": 0.04, "Hf": 0.02, "Sn": 0.34, "Na": 0.01}, "threshold_shift_V": 0.545, "largest_force_left_eV_per_angstrom": 0.445, "dopants": {"Na": {"effective_coordination_number": 3.95, "oxygen_bond_angstrom": 2.429, "share_of_its_oxygens_on_Si": 0.57, "share_of_its_oxygens_on_Hf": 0.29}, "Sn": {"effective_coordination_number": 5.26, "oxygen_bond_angstrom": 2.046, "share_of_its_oxygens_on_Si": 0.38, "share_of_its_oxygens_on_Hf": 0.62}}, "Si_O_Si_bridges": 41, "oxygens_on_one_Si": 14, "O_O_bonds": 0}, "structure_from_the_learned_potentials": {"cell_angstrom": [10.5, 10.5, 29.0], "elements": "O O O O Si O O Si O O O Si O O Si O O Si O O O O O O O O O O Si O Si O Si O O Si O Si O O O O Si O Si O O Si O O Si Si Si O O Si O O O O O Si Si O Si Si O Si Si Si O O O O O O O O O O Hf Hf Hf Hf Hf O Hf O O Hf Hf O O O O O O O O Hf O O O Hf Hf O Hf O O Hf Hf O Hf O O Hf O O O O O O Hf O O Hf Hf Hf O O Hf Hf Hf O Hf O O O O O O O O O Sn O O Sn Sn Sn O Sn O Na O O O Sn O Na O O O O O", "tags": "010000101011000010001100101101100111011101101010101010001111111000110110212121212221211122121222221122121221111222212111122112112111222211111221111111111111111111111", "positions_angstrom": [[1.927, 1.31, 7.711], [7.745, 0.243, 14.034], [3.949, 4.829, 5.939], [0.362, 1.265, 5.59], [1.901, 1.433, 6.078], [4.692, 8.739, 5.455], [6.31, 8.321, 12.769], [2.369, 4.428, 6.069], [9.147, 0.774, 11.835], [0.579, 6.617, 7.513], [0.609, 6.454, 12.064], [0.711, 5.233, 15.233], [9.398, 4.539, 7.29], [5.057, 4.369, 8.14], [8.849, 8.543, 6.135], [2.846, 0.21, 5.563], [0.147, 9.016, 11.803], [0.757, 1.27, 8.827], [10.086, 7.746, 5.414], [2.122, 8.178, 5.934], [7.547, 2.639, 12.845], [4.213, 3.542, 13.069], [7.41, 8.107, 5.502], [7.438, 3.297, 8.516], [5.546, 2.613, 10.265], [5.612, 6.641, 6.749], [4.677, 8.054, 9.67], [4.48, 6.362, 11.442], [5.364, 5.053, 6.709], [10.105, 4.053, 11.82], [2.984, 2.586, 12.409], [6.166, 9.104, 7.573], [8.04, 3.655, 7.038], [2.189, 3.608, 11.402], [0.431, 5.044, 9.63], [8.686, 8.135, 9.318], [9.86, 1.13, 8.022], [9.925, 10.189, 10.91], [3.791, 1.412, 11.563], [0.58, 2.582, 9.707], [2.357, 2.89, 5.516], [8.735, 9.635, 9.951], [4.809, 8.677, 13.366], [6.804, 4.389, 6.228], [0.736, 3.832, 10.683], [1.598, 4.3, 7.525], [2.161, 7.654, 10.421], [5.981, 8.136, 6.266], [6.391, 0.639, 11.739], [1.528, 5.65, 5.315], [5.168, 1.066, 10.78], [9.491, 1.085, 6.435], [6.112, 3.816, 9.272], [8.904, 10.156, 5.983], [3.611, 9.394, 7.761], [0.962, 7.053, 5.996], [2.037, 1.941, 13.508], [10.057, 7.453, 9.848], [7.35, 7.391, 9.824], [0.707, 0.122, 9.971], [6.504, 4.783, 10.546], [7.732, 1.021, 12.626], [3.699, 7.668, 10.918], [8.875, 8.168, 7.709], [4.966, 9.235, 8.652], [0.256, 5.11, 8.028], [3.763, 8.779, 12.107], [9.84, 5.524, 12.502], [3.306, 9.262, 6.162], [0.649, 7.656, 11.008], [5.108, 0.116, 9.508], [8.444, 2.309, 6.215], [2.647, 6.533, 23.623], [2.604, 0.051, 19.992], [2.643, 1.284, 23.626], [6.593, 2.702, 19.239], [6.145, 8.973, 23.682], [6.179, 0.208, 20.043], [4.392, 1.323, 21.672], [0.802, 10.077, 18.192], [9.646, 5.162, 22.152], [4.395, 2.576, 23.256], [0.896, 7.825, 23.254], [9.925, 3.956, 17.493], [7.894, 7.826, 23.253], [2.221, 7.62, 18.905], [0.906, 6.236, 19.54], [9.626, 0.058, 20.022], [7.894, 1.326, 21.671], [0.895, 2.575, 23.254], [0.944, 1.311, 19.397], [2.646, 8.974, 23.685], [10.097, 5.422, 14.08], [0.897, 4.047, 21.866], [0.891, 1.325, 21.67], [2.645, 3.725, 23.683], [9.644, 6.53, 23.624], [7.892, 6.576, 21.669], [4.469, 7.429, 14.383], [2.801, 9.437, 18.283], [6.143, 6.532, 23.624], [9.645, 3.721, 23.677], [4.6, 8.342, 18.753], [2.647, 10.412, 22.157], [9.426, 9.256, 18.281], [6.145, 1.283, 23.626], [6.145, 5.162, 22.153], [8.501, 2.712, 16.626], [9.877, 7.444, 18.899], [7.966, 6.291, 19.404], [4.669, 1.787, 19.543], [7.895, 9.299, 21.866], [6.145, 10.412, 22.156], [9.646, 8.97, 23.677], [6.146, 3.724, 23.681], [8.11, 1.559, 19.653], [4.393, 6.573, 21.667], [5.967, 9.521, 16.389], [7.55, 8.214, 18.807], [9.724, 2.621, 19.266], [6.069, 5.712, 19.865], [4.395, 4.047, 21.866], [4.395, 7.824, 23.254], [10.272, 0.805, 15.135], [2.733, 2.525, 19.43], [7.895, 2.576, 23.254], [4.588, 0.439, 15.872], [4.352, 5.473, 14.5], [4.395, 9.297, 21.867], [2.706, 5.375, 20.163], [2.796, 3.631, 17.685], [4.182, 6.422, 19.305], [9.647, 10.412, 22.154], [0.899, 9.298, 21.867], [2.645, 5.162, 22.154], [7.894, 4.048, 21.865], [4.481, 0.408, 18.087], [1.013, 2.173, 17.53], [3.241, 2.27, 16.053], [7.965, 4.899, 17.873], [6.069, 5.454, 13.22], [9.645, 1.28, 23.626], [0.894, 6.573, 21.669], [1.103, 4.58, 18.44], [6.519, 3.49, 17.111], [4.708, 3.169, 18.032], [6.259, 1.709, 16.069], [8.314, 0.8, 15.89], [6.59, 6.727, 11.566], [6.148, 9.547, 18.344], [7.901, 0.339, 18.029], [6.072, 3.746, 12.283], [2.789, 9.962, 16.32], [7.412, 8.436, 14.854], [0.602, 3.651, 15.682], [5.544, 4.68, 15.791], [9.009, 9.344, 16.332], [1.396, 1.8, 15.437], [8.43, 6.178, 12.178], [0.595, 9.159, 15.159], [9.587, 5.276, 20.084], [10.463, 5.822, 16.541], [4.717, 10.115, 14.085], [3.657, 5.481, 17.684], [2.29, 5.458, 14.873]]}, "structure_after_r2SCAN": {"cell_angstrom": [10.5, 10.5, 29.0], "elements": "O O O O Si O O Si O O O Si O O Si O O Si O O O O O O O O O O Si O Si O Si O O Si O Si O O O O Si O Si O O Si O O Si Si Si O O Si O O O O O Si Si O Si Si O Si Si Si O O O O O O O O O O Hf Hf Hf Hf Hf O Hf O O Hf Hf O O O O O O O O Hf O O O Hf Hf O Hf O O Hf Hf O Hf O O Hf O O O O O O Hf O O Hf Hf Hf O O Hf Hf Hf O Hf O O O O O O O O O Sn O O Sn Sn Sn O Sn O Na O O O Sn O Na O O O O O", "tags": "010000101011000010001100101101100111011101101010101010001111111000110110212121212221211122121222221122121221111222212111122112112111222211111221111111111111111111111", "positions_angstrom": [[1.927, 1.31, 7.711], [7.897, -0.213, 13.53], [3.949, 4.829, 5.939], [0.362, 1.265, 5.59], [1.901, 1.433, 6.078], [4.692, 8.739, 5.455], [6.245, 8.021, 12.551], [2.369, 4.428, 6.069], [9.284, 0.822, 11.583], [0.579, 6.617, 7.513], [0.681, 6.485, 12.107], [0.822, 5.046, 15.315], [9.398, 4.539, 7.29], [5.057, 4.369, 8.14], [8.849, 8.543, 6.135], [2.846, 0.21, 5.563], [0.278, 8.968, 11.701], [0.757, 1.27, 8.827], [10.086, 7.746, 5.414], [2.122, 8.178, 5.934], [7.72, 2.452, 12.927], [4.287, 3.288, 13.051], [7.41, 8.107, 5.502], [7.438, 3.297, 8.516], [5.352, 2.628, 10.106], [5.612, 6.641, 6.749], [4.696, 8.203, 9.806], [4.606, 6.012, 10.89], [5.364, 5.053, 6.709], [10.267, 4.083, 11.954], [3.056, 2.526, 12.228], [6.166, 9.104, 7.573], [8.04, 3.655, 7.038], [2.324, 3.648, 11.28], [0.408, 4.959, 9.63], [8.698, 8.012, 9.297], [9.86, 1.13, 8.022], [10.0, 10.108, 10.791], [3.781, 1.271, 11.444], [0.578, 2.479, 9.844], [2.357, 2.89, 5.516], [8.725, 9.476, 10.001], [4.822, 8.24, 13.317], [6.804, 4.389, 6.228], [0.791, 3.803, 10.713], [1.598, 4.3, 7.525], [2.189, 7.426, 10.233], [5.981, 8.136, 6.266], [6.475, 0.732, 11.506], [1.528, 5.65, 5.315], [5.175, 1.099, 10.623], [9.491, 1.085, 6.435], [6.108, 3.79, 9.292], [8.904, 10.156, 5.983], [3.611, 9.394, 7.761], [0.962, 7.053, 5.996], [1.928, 1.903, 13.176], [10.064, 7.336, 9.838], [7.401, 7.157, 9.701], [0.748, -0.018, 9.808], [6.742, 4.505, 10.67], [7.854, 0.898, 12.384], [3.719, 7.346, 10.792], [8.875, 8.168, 7.709], [4.966, 9.235, 8.652], [0.256, 5.11, 8.028], [3.579, 8.024, 12.27], [9.943, 5.547, 12.62], [3.306, 9.262, 6.162], [0.725, 7.563, 10.919], [5.161, 0.175, 9.346], [8.444, 2.309, 6.215], [3.072, 5.733, 22.972], [3.027, -0.716, 19.394], [3.068, 0.484, 22.975], [6.907, 2.002, 18.986], [6.57, 8.173, 23.031], [6.596, -0.596, 19.393], [4.817, 0.523, 21.021], [1.23, 9.337, 17.584], [10.071, 4.362, 21.5], [4.821, 1.776, 22.605], [1.322, 7.025, 22.602], [10.136, 3.202, 17.538], [8.319, 7.026, 22.602], [2.723, 6.923, 18.364], [1.272, 5.666, 18.797], [10.019, -0.698, 19.366], [8.32, 0.526, 21.02], [1.321, 1.775, 22.603], [1.326, 0.501, 18.854], [3.071, 8.174, 23.034], [10.238, 5.585, 14.223], [1.322, 3.247, 21.214], [1.316, 0.525, 21.019], [3.071, 2.925, 23.032], [10.069, 5.73, 22.973], [8.318, 5.776, 21.018], [4.618, 7.141, 14.54], [3.241, 8.741, 17.667], [6.569, 5.732, 22.972], [10.071, 2.921, 23.026], [5.053, 7.616, 18.053], [3.073, 9.612, 21.506], [9.877, 8.478, 17.616], [6.57, 0.483, 22.975], [6.57, 4.362, 21.502], [8.731, 1.82, 16.839], [10.176, 6.954, 18.895], [8.358, 5.696, 18.851], [5.084, 1.065, 19.029], [8.32, 8.499, 21.215], [6.57, 9.612, 21.505], [10.071, 8.17, 23.026], [6.571, 2.924, 23.029], [8.478, 0.813, 18.976], [4.818, 5.773, 21.016], [6.507, 9.178, 15.702], [7.928, 7.388, 17.896], [10.188, 1.865, 19.088], [6.47, 5.046, 19.25], [4.82, 3.247, 21.215], [4.82, 7.024, 22.602], [10.293, 0.494, 14.688], [3.106, 1.732, 18.876], [8.321, 1.776, 22.603], [4.78, 0.112, 15.412], [4.458, 5.186, 14.799], [4.82, 8.497, 21.216], [3.153, 4.601, 19.445], [3.158, 2.967, 17.287], [4.619, 5.748, 18.732], [10.072, 9.612, 21.503], [1.324, 8.498, 21.216], [3.071, 4.362, 21.502], [8.32, 3.248, 21.214], [4.892, -0.256, 17.524], [1.213, 1.582, 17.073], [3.338, 1.786, 15.593], [8.297, 4.291, 17.342], [5.988, 5.42, 13.148], [10.071, 0.48, 22.975], [1.32, 5.773, 21.018], [1.514, 3.907, 17.865], [6.888, 2.914, 16.676], [5.1, 2.601, 17.608], [6.589, 1.229, 15.59], [8.399, 0.017, 15.434], [6.615, 6.46, 11.397], [6.561, 8.819, 17.636], [8.331, -0.552, 17.488], [6.226, 3.605, 12.549], [3.244, 9.353, 15.811], [7.835, 7.577, 14.241], [0.378, 3.441, 15.494], [6.079, 4.001, 15.222], [9.413, 8.645, 15.661], [1.298, 1.647, 15.013], [8.496, 6.164, 12.334], [0.652, 8.872, 14.036], [9.99, 4.473, 19.314], [10.957, 5.786, 16.725], [4.768, 9.817, 13.661], [4.184, 4.926, 16.898], [2.382, 4.997, 14.836]]}, "run_times": ["melt and quench of 2 cells with the learned potential PET-MAD, 64 runs (165 atoms): 2,116 to 9,102 s each on 4 vCPUs (AMD EPYC, Intel Xeon).", "r²SCAN relaxation, 128 runs (165 atoms): 138 to 1,027 s each on 16 vCPUs (AMD EPYC, Intel Xeon).", "HSE06 single point, 4 runs (165 atoms): 750 to 912 s each on 16 vCPUs (Intel Xeon)."]}